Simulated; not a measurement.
{"formula": "Bi3Al5O12", "space_group": "Ia-3d", "property": "point defect", "of": {"defect": "interstitial O"}, "method": {"name": "HSE06 supercell at one k-point, with the atoms held where r²SCAN left them after a search in PBEsol, and corrected for its size", "program": "VASP 6.6.1, with our DFT code for the band gap and the permittivities, and pydefect 0.10.1 for the correction"}, "notes": ["Only its likeliest places were calculated, so a lower one may have been missed. Only the nearest neighbours are listed, so longer bonds may be left out.", "In such a compound of Bi, HSE06's gap may be too wide as well as too narrow, and the levels' depths err with it.", "The remaining notes are on the crystal's structure and ground state.", "With spin–orbit coupling a gap in r²SCAN is usually too narrow, so it needn't be nearer the real one than the gap without."], "caution": "Some of these results are doubtful; see the notes after them.", "structure": {"cell": {"a": 12.269}, "sites": [["Bi", "24c", 0.125, 0, 0.25], ["Al", "16a", 0, 0, 0], ["Al", "24d", 0.375, 0, 0.25], ["O", "96h", 0.0343, 0.0464, 0.6468]], "relaxed_in": "r²SCAN", "starting_structure": "a calculated one from the Alexandria database"}, "values": {"host_band_gap_eV": 4.36, "stable_charges": null, "transition_levels": [{"charges": "0/-2", "above_valence_band_eV": 1.4, "below_conduction_band_eV": 2.96}]}, "ground_state": {"method": "r²SCAN", "program": "our DFT code", "energy_above_hull_meV_per_atom": 59, "magnetic_order": "none"}, "notes_on_the_results": {"notes": ["Charges from +2 to −2 were calculated, in a supercell of 80 atoms whose images lie 10.6 Å apart. There, at one mean-value k-point, away from Γ, VASP relaxed 18 defect structures with PBEsol, and then, with r²SCAN, the best at each charge that the defect held. A relaxation stops, often at its first step in the second functional, once it is predicted to gain under 4 meV more in the first or 8 meV in the second, and that gain is counted. One that runs out of steps may have up to 50 meV left. The size correction (after Kumagai and Oba) uses a static permittivity of 35.", "VASP then ran HSE06 on four of the defect's structures and on the perfect cell, with the atoms held. Those are the states that were stable in r²SCAN or might become so, and the hybrid hasn't tested any other charge. The valence-band top is the perfect cell's highest level, moved by r²SCAN's step from its k-point to the true top, and the gap of 4.4 eV is HSE06's by our DFT code. These values leave out spin–orbit coupling, which narrows the ground state's gap by 0.53 eV.", "The study in r²SCAN has these doubts. A separate search, for the crystal's doping limits, found this defect lower, with a formation energy at the valence-band top of 9.47 eV at a charge of −3. So which charges are stable isn't settled, nor is any level or energy that this undercuts. The hybrid ran only on its structures, so a level beside a charge of −3 isn't settled here either.", "As the Fermi level rises through the gap, the defect's charge seems to go from 0 to −2. (0/−2) lies 1.40 eV above the valence-band top and 2.96 eV below the conduction-band bottom. It takes more than one electron at once (negative U), and there the charge −1 lies 0.43 eV higher. No positive state was found to be stable in the gap.", "Counting from the valence-band top, the study from r²SCAN's energies, in the same gap, has (0/−2) at 1.37 eV.", "At a charge of −2, it has 2 Al at 1.81 Å and 2 Bi at 2.30 Å. At a charge of 0, it has 1 O at 1.52 Å.", "At a charge of 0, HSE06 leaves a force of 1.4 eV/Å, net of any in the perfect cell, on an atom, so that state might gain up to some tenths of an eV by relaxing.", "At a charge of +2, r²SCAN's own state would be stable. It is left out, since this method can't put a further hole's energy on the same footing as the trapped first one's, so the defect may well turn positive.", "The remaining notes are on the crystal's structure and ground state.", "The ground state's band edges weren't searched for again with spin–orbit coupling, so its gap with that may be too wide.", "Without spin–orbit coupling, a wide gap in r²SCAN of an oxide of Bi is typically within about 10% of the measured edge of absorption."], "on_the_method": {"known_error": "This sort of defect wasn't checked systematically, but donors' levels deeper than 0.1 eV were 0.3 eV from measured ones on average, and anion vacancies' 0.5 eV."}}, "run_times": {"this_property": ["Our DFT code, r²SCAN single point (80 atoms, 3×3×3 k-mesh): 10 s on 16 vCPUs (AMD EPYC).", "Our DFT code, HSE06 single point (80 atoms, 2×2×2 k-mesh): 2.2 min on 32 vCPUs (AMD EPYC).", "Our DFT code, r²SCAN single point with band energies (80 atoms, 3×3×3 k-mesh, bands at 4 k-points): 12 s on 16 vCPUs (AMD EPYC).", "Our DFT code, r²SCAN DFPT Γ-point phonons, permittivity and Born charges with their ground state (80 atoms, 3×3×3 k-mesh, further k-points of its own for the field's response): 4.6 min on 16 vCPUs (AMD EPYC).", "pydefect, finite-size charge corrections, 26 runs: 2 to 3 s each on 4 vCPUs, summing to 58 s.", "Its runs, timed or not, include those on the perfect crystal, and the semilocal search for the defect's structures."]}}